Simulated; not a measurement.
{"material": "amorphous Si₀.₈Al₀.₂O₁.₉ on monolayer WSe₂", "family": "amorphous insulators on monolayer channels", "design": {"channel": "WSe2", "host": "Si", "guest": "Al", "share": 0.2, "nitrogen": 0}, "what": "one periodic stack of amorphous Si₀.₈Al₀.₂O₁.₉ and monolayer WSe₂, with two interfaces", "formula": "Al10W12H8O99Se24Si40", "method": "A stack is periodic, with one perfect trigonal prismatic sheet of 12 formula units between the two faces of a film of the insulator. The film was melted and quenched alone by the learned potential PET-MAD, with every mass set to 25 u, and four hydrogens on each face, which extra anions balance (two H₂O in an oxide). Restraints kept it within 21 Å, the anions apart, and each hydrogen on an anion near its face. That potential, with D3's dispersion, laid the sheet on the film and set the stack's height. Then r²SCAN+rVV10 relaxed its atoms for up to about eight steps at Γ, and r²SCAN at one other k-point lined up the sheet and the film's middle by the potentials at their atoms. The insulator's edges are medians over 6 cells of the glass alone, which PET-MAD quenched and r²SCAN relaxed. They are from PBE0 with 1/ε∞ of exact exchange, in one snapshot of PET-MAD's zero-point and 300 K vibrations. The sheet is cut from the 2H crystal, as r²SCAN+rVV10 relaxes that. Its edges are the free sheet's in HSE06, each moved as spin–orbit coupling moves r²SCAN's. The code is our DFT code, but for the crystal, the spin–orbit shifts and the glass's ε∞, which are VASP's.", "check_against_measurements": {"summary": "This method failed its check, against 20 barriers for holes by photoemission on MoS₂ and WS₂ of one or more layers. A change of insulator was 1.31 eV off (root mean square), where 0.5 was allowed and predicting no change gives 1.28. The values were 1.0 eV off, and the worst, one each of TiO₂ and ZnO, 2.5 eV. Three changes of channel on silica were 0.95 eV off, against 0.57. Six conduction edges by internal photoemission were from 0.4 eV too low to 1.4 eV too high. These figures are from before hydrogen was tethered to the anions in the melt. The channel's gap, which the barrier for electrons subtracts, is unchecked, as are the density, the permittivity and the bonds.", "properties": {}}, "caveats": ["The barriers rest on the dipoles of the film's faces, which the potential and the assumed amount of hydrogen set, and the standard errors leave that out. The potential feels no long-range field, and nothing keeps a film unpolarised. So a stack's barriers are for the film's middle, between faces whose own can differ by 2 eV. An insulator that is grown on a sheet may meet it quite differently, and its screening of the sheet's gap isn't included.", "A stack has a gap if r²SCAN gives it over 0.3 eV at its one k-point. The others are averaged in, and the mean is unsound if they are the majority.", "By our own rule, a cell is partly crystallised if its cations' strongest Bragg peak is over half a perfect crystal's. Glassy ones have 0.15 to 0.4 of it, and some lie between.", "The hybrid's gaps of these glasses can miss those of real films by about 2 eV either way. Silica's is 9.9 eV against a measured 8.9 (Afanas'ev and Stesmans, 2000).", "The quick quench leaves defects in some films, such as molecules of water, or silicon with under four anions."], "against_photoemission": "This very pair wasn't compared. In the check's SiO₂ on multilayer WSe₂, the insulator's conduction edge over the channel's valence edge is 0.41 eV below one group's measured value. This design may miss by another amount.", "this_stack": {"electron_barrier_ev": 2.166, "hole_barrier_ev": 5.049, "r2scan_gap_at_one_k_point_ev": 2.297}, "mean_of_all_stacks": {"electron_barrier_ev": 1.92, "hole_barrier_ev": 5.294, "percent_with_a_gap": 100.0}, "partly_crystallised": false, "strongest_bragg_peak_of_the_cations": 0.264, "closest_pair_across_without_hydrogen": {"atoms": "Se–O", "angstrom": 2.92}, "hydrogens_on_no_anion": 0, "oxygens_with_two_or_more_hydrogens": 0, "silicons_with_under_four_anions": 0, "quench_ps": 13.8, "structure_from_learned_potential": {"lattice_angstrom": [[11.424, 0.0, 0.0], [-5.712, 9.894, 0.0], [0.0, 0.0, 29.492]], "sites_fractional": [["W", 0.1782, 0.6876, 0.0573], ["Se", 0.8439, 0.3534, 0.0007], ["Se", 0.8453, 0.3536, 0.1133], ["W", 0.3443, 0.0198, 0.0575], ["Se", 0.0112, 0.6867, 0.0008], ["Se", 0.0112, 0.6873, 0.1136], ["W", 0.1789, 0.1874, 0.057], ["Se", 0.8448, 0.8533, 0.0008], ["Se", 0.8442, 0.8535, 0.1129], ["W", 0.3456, 0.5212, 0.0573], ["Se", 0.0122, 0.1872, 0.0005], ["Se", 0.0117, 0.1889, 0.1121], ["W", 0.5111, 0.8537, 0.0574], ["Se", 0.1794, 0.5216, 0.0009], ["Se", 0.1777, 0.5204, 0.1134], ["W", 0.5119, 0.3534, 0.0578], ["Se", 0.1785, 0.0203, 0.0009], ["Se", 0.177, 0.0204, 0.1136], ["W", 0.6778, 0.6867, 0.0571], ["Se", 0.3468, 0.3545, 0.0015], ["Se", 0.3444, 0.3538, 0.1137], ["W", 0.8445, 0.0203, 0.0569], ["Se", 0.5118, 0.6874, 0.001], ["Se", 0.5118, 0.6875, 0.1138], ["W", 0.6776, 0.1864, 0.0573], ["Se", 0.345, 0.8539, 0.0009], ["Se", 0.3444, 0.8535, 0.1139], ["W", 0.8449, 0.5203, 0.0573], ["Se", 0.5109, 0.1866, 0.0013], ["Se", 0.5113, 0.1861, 0.114], ["W", 0.0115, 0.8536, 0.0572], ["Se", 0.6777, 0.5195, 0.0013], ["Se", 0.6789, 0.5211, 0.1138], ["W", 0.0117, 0.3549, 0.0565], ["Se", 0.6776, 0.0199, 0.0008], ["Se", 0.679, 0.0203, 0.1137], ["O", 0.2258, 0.3849, 0.649], ["O", 0.9237, 0.1336, 0.4148], ["O", 0.4051, 0.9875, 0.5202], ["Si", 0.5821, 0.6097, 0.8682], ["Si", 0.5734, 0.2723, 0.7607], ["O", 0.0287, 0.1044, 0.5631], ["O", 0.4965, 0.2849, 0.3107], ["Al", 0.3968, 0.6184, 0.524], ["O", 0.5675, 0.462, 0.8591], ["Si", 0.8234, 0.0468, 0.7437], ["O", 0.0464, 0.9457, 0.7767], ["O", 0.2388, 0.0733, 0.5325], ["O", 0.2478, 0.0884, 0.3359], ["O", 0.6598, 0.4803, 0.5122], ["O", 0.0536, 0.6906, 0.3913], ["O", 0.7294, 0.0513, 0.7026], ["Si", 0.6092, 0.527, 0.7063], ["Si", 0.7567, 0.2355, 0.586], ["Si", 0.9209, 0.3381, 0.757], ["Si", 0.88, 0.5809, 0.7968], ["O", 0.2133, 0.0965, 0.7137], ["O", 0.824, 0.1466, 0.5735], ["O", 0.162, 0.2157, 0.4775], ["Al", 0.7491, 0.0431, 0.4464], ["Si", 0.1037, 0.7363, 0.6093], ["O", 0.3663, 0.0359, 0.6025], ["O", 0.1975, 0.83, 0.6499], ["Si", 0.2887, 0.3673, 0.4595], ["Si", 0.2002, 0.3734, 0.7783], ["O", 0.0546, 0.5639, 0.5207], ["Si", 0.8184, 0.8051, 0.4502], ["O", 0.7496, 0.5742, 0.6796], ["Si", 0.4939, 0.4261, 0.3099], ["O", 0.2172, 0.3466, 0.9054], ["Si", 0.2834, 0.4855, 0.8755], ["O", 0.3109, 0.7392, 0.2808], ["O", 0.3005, 0.4324, 0.7358], ["O", 0.8072, 0.7434, 0.4996], ["O", 0.2524, 0.403, 0.4095], ["Si", 0.9151, 0.9382, 0.2412], ["Si", 0.877, 0.0552, 0.5503], ["O", 0.4747, 0.146, 0.3828], ["O", 0.158, 0.4671, 0.266], ["Si", 0.6795, 0.6243, 0.5275], ["Si", 0.3189, 0.0433, 0.727], ["O", 0.7386, 0.6689, 0.4159], ["O", 0.9715, 0.9228, 0.4444], ["O", 0.7156, 0.8648, 0.433], ["O", 0.8207, 0.5263, 0.8474], ["Si", 0.2386, 0.4151, 0.595], ["O", 0.3575, 0.5836, 0.5894], ["O", 0.0427, 0.8301, 0.3235], ["O", 0.1545, 0.2146, 0.7832], ["O", 0.8944, 0.3171, 0.7025], ["O", 0.2147, 0.6124, 0.4249], ["O", 0.3483, 0.734, 0.5221], ["O", 0.8476, 0.1779, 0.7762], ["Si", 0.4078, 0.1354, 0.3322], ["Si", 0.2038, 0.7474, 0.4125], ["O", 0.764, 0.8975, 0.7678], ["Si", 0.0907, 0.9884, 0.3234], ["O", 0.4546, 0.6581, 0.3973], ["O", 0.2045, 0.8112, 0.4604], ["O", 0.4413, 0.5848, 0.8894], ["Si", 0.0973, 0.0868, 0.7487], ["O", 0.706, 0.7925, 0.3397], ["Si", 0.7309, 0.7874, 0.6059], ["O", 0.2835, 0.4537, 0.8224], ["O", 0.7027, 0.2051, 0.6383], ["O", 0.5885, 0.7597, 0.6255], ["O", 0.9543, 0.704, 0.6213], ["O", 0.7807, 0.905, 0.569], ["O", 0.797, 0.0562, 0.3369], ["O", 0.7141, 0.6528, 0.5814], ["Si", 0.7052, 0.7348, 0.7759], ["O", 0.5537, 0.8807, 0.3077], ["O", 0.6148, 0.6559, 0.7323], ["O", 0.0998, 0.3918, 0.5726], ["O", 0.2292, 0.8926, 0.7474], ["O", 0.8732, 0.4476, 0.7723], ["Si", 0.4323, 0.7088, 0.6292], ["O", 0.339, 0.3849, 0.3047], ["O", 0.7786, 0.9245, 0.2626], ["O", 0.2352, 0.5398, 0.3427], ["O", 0.6324, 0.019, 0.4891], ["O", 0.8289, 0.8215, 0.6501], ["O", 0.6496, 0.2242, 0.7262], ["Al", 0.4104, 0.8825, 0.3235], ["O", 0.6646, 0.3801, 0.4167], ["Si", 0.7057, 0.9114, 0.3115], ["O", 0.7009, 0.1474, 0.4121], ["O", 0.1042, 0.597, 0.607], ["O", 0.4194, 0.1502, 0.7638], ["O", 0.0334, 0.7035, 0.7915], ["O", 0.4209, 0.8441, 0.6272], ["Si", 0.944, 0.1231, 0.3597], ["Si", 0.1814, 0.5901, 0.2973], ["Si", 0.2963, 0.5583, 0.3961], ["O", 0.6573, 0.3228, 0.9024], ["Si", 0.8806, 0.719, 0.666], ["Si", 0.9947, 0.679, 0.3412], ["O", 0.6173, 0.6971, 0.822], ["O", 0.5654, 0.5103, 0.3559], ["O", 0.0467, 0.2598, 0.3351], ["Al", 0.5701, 0.3678, 0.4713], ["Si", 0.6055, 0.2096, 0.4148], ["Si", 0.3567, 0.9362, 0.6426], ["O", 0.8683, 0.3924, 0.5788], ["Si", 0.3428, 0.4782, 0.6847], ["O", 0.4198, 0.0259, 0.3027], ["O", 0.8752, 0.0646, 0.4941], ["O", 0.9696, 0.0813, 0.7231], ["O", 0.1726, 0.8207, 0.5599], ["O", 0.6973, 0.6928, 0.9064], ["O", 0.0486, 0.0174, 0.2735], ["O", 0.4788, 0.4711, 0.6734], ["Si", 0.5594, 0.092, 0.5096], ["O", 0.5556, 0.6462, 0.5162], ["O", 0.6296, 0.192, 0.5524], ["Si", 0.7405, 0.1971, 0.6901], ["O", 0.0054, 0.022, 0.3592], ["O", 0.2924, 0.3305, 0.5686], ["O", 0.585, 0.5174, 0.2668], ["Al", 0.7111, 0.5268, 0.3812], ["O", 0.1939, 0.5568, 0.8844], ["Al", 0.1982, 0.7199, 0.5083], ["O", 0.3152, 0.8263, 0.3728], ["Al", 0.007, 0.0855, 0.4557], ["O", 0.0772, 0.4031, 0.771], ["Al", 0.6238, 0.7212, 0.3892], ["Si", 0.6667, 0.3995, 0.8552], ["Si", 0.0278, 0.483, 0.5671], ["Al", 0.185, 0.1855, 0.5393], ["O", 0.8371, 0.575, 0.3425], ["O", 0.0616, 0.6178, 0.3062], ["O", 0.8865, 0.7899, 0.2252], ["O", 0.556, 0.2003, 0.4702], ["O", 0.956, 0.033, 0.1958], ["O", 0.9821, 0.7734, 0.7091], ["O", 0.4095, 0.0296, 0.6872], ["O", 0.5843, 0.4102, 0.7423], ["Al", 0.1899, 0.379, 0.3099], ["O", 0.6253, 0.2963, 0.813], ["Si", 0.0688, 0.8254, 0.7559], ["O", 0.3708, 0.6312, 0.6765], ["O", 0.2909, 0.4739, 0.4941], ["O", 0.7999, 0.6625, 0.7808], ["O", 0.4195, 0.3519, 0.4566], ["Si", 0.2948, 0.9864, 0.5535], ["H", 0.0053, 0.128, 0.2025], ["H", 0.8159, 0.7145, 0.2416], ["H", 0.384, 0.7341, 0.2659], ["H", 0.5598, 0.4698, 0.2384], ["H", 0.688, 0.2584, 0.9022], ["H", 0.7855, 0.705, 0.9005], ["H", 0.1694, 0.5584, 0.9156], ["H", 0.2602, 0.2929, 0.903]]}, "structure_after_r2scan": {"lattice_angstrom": [[11.424, 0.0, 0.0], [-5.712, 9.894, 0.0], [0.0, 0.0, 29.492]], "sites_fractional": [["W", 0.1849, 0.6835, 0.0565], ["Se", 0.8508, 0.3494, 0.9995], ["Se", 0.852, 0.35, 0.1127], ["W", 0.3511, 0.0163, 0.0568], ["Se", 0.0182, 0.6831, 0.9996], ["Se", 0.0179, 0.6831, 0.113], ["W", 0.1852, 0.1831, 0.0562], ["Se", 0.8518, 0.8496, 0.9995], ["Se", 0.8496, 0.8475, 0.1122], ["W", 0.3518, 0.5169, 0.0562], ["Se", 0.0182, 0.1829, 0.9995], ["Se", 0.0186, 0.1852, 0.1118], ["W", 0.5184, 0.8499, 0.0565], ["Se", 0.1855, 0.518, 0.9996], ["Se", 0.1848, 0.5164, 0.1128], ["W", 0.5191, 0.3494, 0.0566], ["Se", 0.1852, 0.0163, 0.9997], ["Se", 0.1838, 0.0163, 0.1132], ["W", 0.6842, 0.6821, 0.0558], ["Se", 0.3534, 0.3499, 0.0001], ["Se", 0.3518, 0.35, 0.1129], ["W", 0.8515, 0.0159, 0.0562], ["Se", 0.518, 0.6838, 0.9996], ["Se", 0.5185, 0.6828, 0.1129], ["W", 0.6848, 0.1826, 0.0565], ["Se", 0.3518, 0.8503, 1.0], ["Se", 0.3515, 0.8495, 0.1133], ["W", 0.8513, 0.5164, 0.0562], ["Se", 0.5174, 0.1819, 0.0001], ["Se", 0.5185, 0.1827, 0.1133], ["W", 0.018, 0.8497, 0.0563], ["Se", 0.6845, 0.5155, 0.9995], ["Se", 0.6853, 0.5169, 0.113], ["W", 0.0185, 0.3508, 0.0557], ["Se", 0.6847, 0.016, 0.9997], ["Se", 0.6857, 0.0163, 0.1131], ["O", 0.2243, 0.3861, 0.6491], ["O", 0.9229, 0.1362, 0.4156], ["O", 0.4031, 0.9884, 0.52], ["Si", 0.58, 0.6097, 0.8686], ["Si", 0.5704, 0.2718, 0.7607], ["O", 0.0283, 0.1072, 0.5635], ["O", 0.4984, 0.2921, 0.3147], ["Al", 0.3943, 0.6203, 0.5241], ["O", 0.569, 0.464, 0.8586], ["Si", 0.8214, 0.0453, 0.7433], ["O", 0.0453, 0.9455, 0.7759], ["O", 0.2352, 0.0729, 0.5322], ["O", 0.2468, 0.0955, 0.3364], ["O", 0.6566, 0.4813, 0.5124], ["O", 0.0505, 0.6832, 0.3919], ["O", 0.7265, 0.05, 0.7025], ["Si", 0.6072, 0.5266, 0.7059], ["Si", 0.7543, 0.2345, 0.5867], ["Si", 0.9202, 0.3378, 0.7563], ["Si", 0.8787, 0.5798, 0.7964], ["O", 0.2106, 0.0944, 0.7123], ["O", 0.821, 0.1451, 0.5742], ["O", 0.1604, 0.2175, 0.478], ["Al", 0.7464, 0.0417, 0.4463], ["Si", 0.1013, 0.7367, 0.6091], ["O", 0.3624, 0.0364, 0.6021], ["O", 0.1955, 0.8302, 0.6495], ["Si", 0.2868, 0.3682, 0.4597], ["Si", 0.1998, 0.3731, 0.7779], ["O", 0.0502, 0.5622, 0.5206], ["Si", 0.8165, 0.8073, 0.4504], ["O", 0.7475, 0.5725, 0.6792], ["Si", 0.4967, 0.4335, 0.3116], ["O", 0.2043, 0.3536, 0.9062], ["Si", 0.2795, 0.4885, 0.875], ["O", 0.3108, 0.743, 0.2817], ["O", 0.302, 0.4345, 0.7357], ["O", 0.8047, 0.7443, 0.4999], ["O", 0.252, 0.4045, 0.4096], ["Si", 0.9096, 0.9305, 0.2428], ["Si", 0.8758, 0.0557, 0.5508], ["O", 0.4695, 0.1448, 0.3846], ["O", 0.1589, 0.4698, 0.2665], ["Si", 0.6767, 0.6257, 0.5276], ["Si", 0.3168, 0.0428, 0.7265], ["O", 0.741, 0.6707, 0.4162], ["O", 0.9708, 0.9244, 0.4458], ["O", 0.7146, 0.8653, 0.4326], ["O", 0.8218, 0.5245, 0.8469], ["Si", 0.2383, 0.416, 0.5952], ["O", 0.3567, 0.5843, 0.5894], ["O", 0.0491, 0.8345, 0.3267], ["O", 0.1529, 0.2137, 0.7814], ["O", 0.8917, 0.3158, 0.7017], ["O", 0.2171, 0.6151, 0.4262], ["O", 0.3422, 0.733, 0.5231], ["O", 0.8472, 0.1775, 0.7753], ["Si", 0.406, 0.1396, 0.3338], ["Si", 0.2019, 0.747, 0.4128], ["O", 0.7628, 0.8967, 0.7675], ["Si", 0.0896, 0.9908, 0.3244], ["O", 0.4547, 0.659, 0.3969], ["O", 0.2006, 0.8113, 0.4606], ["O", 0.4377, 0.5823, 0.8888], ["Si", 0.095, 0.0856, 0.7474], ["O", 0.7069, 0.7959, 0.339], ["Si", 0.7292, 0.7875, 0.6062], ["O", 0.2804, 0.4496, 0.8224], ["O", 0.6981, 0.203, 0.6385], ["O", 0.5874, 0.7627, 0.6253], ["O", 0.9518, 0.7036, 0.6209], ["O", 0.7813, 0.9051, 0.5693], ["O", 0.7974, 0.0601, 0.338], ["O", 0.71, 0.6523, 0.5816], ["Si", 0.7032, 0.7336, 0.7761], ["O", 0.5541, 0.8874, 0.3095], ["O", 0.614, 0.6558, 0.7319], ["O", 0.0999, 0.3932, 0.5724], ["O", 0.2278, 0.892, 0.7467], ["O", 0.8731, 0.4478, 0.7712], ["Si", 0.4309, 0.7103, 0.6291], ["O", 0.3432, 0.3951, 0.3063], ["O", 0.778, 0.9318, 0.263], ["O", 0.2324, 0.5421, 0.3435], ["O", 0.6306, 0.0196, 0.4893], ["O", 0.8265, 0.8203, 0.6504], ["O", 0.6468, 0.2229, 0.7264], ["Al", 0.4091, 0.8865, 0.3241], ["O", 0.6626, 0.38, 0.4168], ["Si", 0.7059, 0.9164, 0.3119], ["O", 0.6977, 0.1466, 0.4124], ["O", 0.103, 0.5979, 0.6068], ["O", 0.4162, 0.1493, 0.7634], ["O", 0.0317, 0.7033, 0.7911], ["O", 0.4188, 0.8453, 0.6265], ["Si", 0.9444, 0.1253, 0.3606], ["Si", 0.1815, 0.5929, 0.2974], ["Si", 0.2962, 0.5601, 0.3963], ["O", 0.6559, 0.3233, 0.9022], ["Si", 0.8781, 0.7174, 0.666], ["Si", 0.9953, 0.6803, 0.3416], ["O", 0.6153, 0.6967, 0.8219], ["O", 0.5702, 0.5212, 0.3576], ["O", 0.0494, 0.2615, 0.3361], ["Al", 0.5683, 0.3686, 0.4714], ["Si", 0.6029, 0.2094, 0.4154], ["Si", 0.3544, 0.9369, 0.6421], ["O", 0.8674, 0.3911, 0.5798], ["Si", 0.3423, 0.48, 0.6847], ["O", 0.4183, 0.0309, 0.3039], ["O", 0.8731, 0.0649, 0.4947], ["O", 0.9667, 0.0788, 0.7218], ["O", 0.1696, 0.821, 0.5597], ["O", 0.6924, 0.6947, 0.9069], ["O", 0.0444, 0.0151, 0.2748], ["O", 0.4781, 0.4739, 0.6723], ["Si", 0.5579, 0.0925, 0.5099], ["O", 0.5532, 0.6486, 0.5164], ["O", 0.6282, 0.1924, 0.5527], ["Si", 0.7372, 0.1957, 0.6904], ["O", 0.0034, 0.0221, 0.3607], ["O", 0.2927, 0.3313, 0.5689], ["O", 0.5906, 0.5244, 0.2692], ["Al", 0.7146, 0.5288, 0.3822], ["O", 0.1961, 0.5679, 0.8788], ["Al", 0.1929, 0.7185, 0.5082], ["O", 0.312, 0.8278, 0.3731], ["Al", 0.005, 0.0868, 0.4563], ["O", 0.0769, 0.4025, 0.7694], ["Al", 0.6216, 0.7121, 0.3866], ["Si", 0.6667, 0.4001, 0.8553], ["Si", 0.0261, 0.4827, 0.5673], ["Al", 0.1841, 0.1871, 0.5395], ["O", 0.8369, 0.5772, 0.3423], ["O", 0.0614, 0.6201, 0.3061], ["O", 0.8752, 0.7765, 0.2341], ["O", 0.555, 0.2017, 0.4708], ["O", 0.9519, 0.0095, 0.1947], ["O", 0.9806, 0.7721, 0.7086], ["O", 0.4079, 0.03, 0.6866], ["O", 0.5798, 0.4082, 0.7414], ["Al", 0.1899, 0.3818, 0.3102], ["O", 0.6242, 0.2979, 0.8124], ["Si", 0.0673, 0.8245, 0.7555], ["O", 0.3693, 0.6329, 0.6763], ["O", 0.2899, 0.4752, 0.4943], ["O", 0.7976, 0.6607, 0.7806], ["O", 0.4171, 0.3515, 0.4569], ["Si", 0.2919, 0.9863, 0.5531], ["H", 0.0014, 0.1065, 0.196], ["H", 0.7983, 0.7052, 0.2497], ["H", 0.3811, 0.741, 0.2639], ["H", 0.5633, 0.4843, 0.2396], ["H", 0.7026, 0.2735, 0.9058], ["H", 0.7846, 0.7181, 0.902], ["H", 0.1707, 0.5816, 0.9085], ["H", 0.2514, 0.3055, 0.9127]]}, "definitions": "The barrier for holes is the channel's valence edge less the insulator's, and that for electrons is the insulator's conduction edge less the channel's. By our own rule, the glass's valence edge passes over one filled level for every 20 anions, which in oxides usually puts it 0.2 to 0.7 eV under the highest, and with nitrogen can put it further. Its conduction edge passes over up to as many empty levels that are spread over fewer than ten atoms.", "run_times": ["r²SCAN and HSE06 on the channel in our DFT code, 2 runs (3 to 12 atoms): 24 to 45 s each on 16 vCPUs (AMD EPYC, Intel Xeon).", "melt, quench and vibrations of the glass with PET-MAD, 6 runs (116 atoms): 2,184 to 2,346 s each on 4 vCPUs (AMD EPYC).", "r²SCAN relaxation of the glass in our DFT code, 6 runs (116 atoms): 107 to 225 s each on 16 vCPUs (AMD EPYC, Intel Xeon).", "levels of the glass in our DFT code, once with HSE06 and twice with dielectric-dependent PBE0, 6 runs (116 atoms): 189 to 423 s each on 16 vCPUs (AMD EPYC).", "melt and quench of the film with PET-MAD, 16 runs (157 atoms): 2,177 to 3,056 s each on 4 vCPUs (AMD EPYC).", "relaxation of the sheet on the film with PET-MAD and D3, 16 runs (193 atoms): 423 to 910 s each on 4 vCPUs (AMD EPYC).", "r²SCAN+rVV10 relaxation of the stack in our DFT code, 16 runs (193 atoms): 66 to 148 s each on 16 vCPUs (AMD EPYC, Intel Xeon)."]}